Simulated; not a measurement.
{"formula": "Zn5Ga6Al", "space_group": "C2/m", "property": "plasma frequency and Fermi velocity", "method": {"name": "r²SCAN", "program": "The DFT code and BoltzTraP2 26.3.1", "known_error": "In our tests on 28 metals, its plasma frequencies missed the measured ones by 13% in the median and were mostly too high, most of all in the magnets Fe and FeSn, at 1.7 and 2.6 times the measured."}, "notes": ["BoltzTraP2 interpolated the bands from 6082 irreducible k-points. The sums over the Fermi surface are at 300 K, without spin–orbit coupling. The plasma frequency is Drude's, unscreened. All electrons are taken to have one mean free path λ, which isn't calculated. Correlations that make electrons heavier are left out."], "structure": {"cell": {"a": 8.149, "b": 9.202, "c": 5.364, "beta": 102.63}, "sites": [["Zn", "2a", 0, 0, 0], ["Zn", "4g", 0, 0.3412, 0], ["Zn", "4h", 0, 0.1734, 0.5], ["Ga", "4i", 0.243, 0, 0.7431], ["Ga", "8j", 0.2458, 0.1691, 0.2424], ["Al", "2d", 0, 0.5, 0.5]], "relaxed_in": "r²SCAN", "starting_structure": "a calculated one from the Alexandria database"}, "values": {"plasma_frequency_eV": 9.51, "rms_fermi_velocity_1e5_m_per_s": 14.2, "resistivity_times_mean_free_path_1e-16_ohm_m2": 8.18, "lowest_plasma_frequency_eV": 7.49, "highest_plasma_frequency_eV": 10.41, "resistivity_times_mean_free_path_along_best_axis_1e-16_ohm_m2": 6.96, "resistivity_times_mean_free_path_along_worst_axis_1e-16_ohm_m2": 12.3}, "ground_state": {"method": "r²SCAN", "program": "dft", "energy_above_hull_meV_per_atom": 86, "magnetic_order": "none"}, "notes_on_the_results": {"notes": ["The plasma frequency is 10.41 eV along b, 10.32 at 3° from c and 7.49 at 3° from the normal to the bc plane, with a root mean square of 9.51. On their own k-mesh, these sums have 0.28 states per eV and atom at the Fermi level.", "The resistivity times λ is 6.96 × 10⁻¹⁶ Ω m² at 4° from c, 7.04 along b and 12.3 at 4° from the normal to the bc plane, with a harmonic mean of 8.18."]}, "run_times": {"this_property": ["r²SCAN single point with band energies, 12 runs (12 atoms, 288 k-points): from 10 s (bands at 125 k-points) to 83 s (bands at 2,028 k-points) on 16 vCPUs, summing to 8.0 min.", "BoltzTraP2, band interpolation and Boltzmann transport, 4 runs (12 atoms): from 13 s (7 bands, 125 irreducible k-points) to 35 s (8 bands, 2,290 irreducible k-points) on 4 vCPUs (AMD EPYC), summing to 75 s.", "BoltzTraP2, band interpolation and Boltzmann transport (12 atoms, 8 bands, 6,082 irreducible k-points): 98 s on 32 vCPUs (Intel Xeon).", "Together these used 3.1 vCPU-hours."]}}